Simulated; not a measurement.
{"material": "amorphous Si₆₀B₄₀ at 2.215 g/cm³", "nominal_atomic_percent": {"B": 40.0, "Si": 60.0}, "how_its_cells_were_made": "Learned potentials (NEPs) cooled 6 melts of about 100 atoms (starting temperature 2300 to 2600 K) at 4.9 to 5.7 K/ps, at the stated density. Of several coolings of each, the amorphous one of lowest energy was annealed by the learned potential PET-MAD. The amorphous ones were 6 from NEP89. VASP, in r²SCAN+rVV10 without spin, then relaxed each glass's atoms at 0 K. Springs hindered gas molecules from forming while it was hot. The density is an input. So fast a quench leaves far more dangling bonds than a real film has, and the composition may really crystallise or unmix.", "cell": "Number 2 of 6. One cell's values scatter about the glass's.", "atoms_in_the_cell": {"B": 40, "Si": 60}, "structure": {"method": "A learned potential's quench, last relaxed in r²SCAN+rVV10 by our DFT code.", "cubic_cell_side_angstrom": 11.665, "positions_angstrom": {"B": [[7.43, 5.27, 0.3], [6.74, 11.46, 11.07], [6.19, 5.55, 1.35], [7.5, 9.65, 2.97], [1.93, 9.84, 10.41], [8.31, 8.47, 4.07], [2.06, 11.05, 0.22], [6.78, 7.04, 1.93], [6.53, 10.18, 8.02], [4.09, 3.6, 2.14], [0.63, 10.33, 11.45], [8.2, 10.68, 10.87], [6.59, 8.74, 1.72], [5.16, 7.96, 2.52], [5.67, 7.77, 5.37], [6.66, 9.25, 4.65], [4.88, 8.7, 4.12], [5.04, 8.92, 10.17], [0.95, 10.46, 1.49], [7.99, 10.43, 9.04], [6.29, 11.46, 9.23], [4.91, 10.27, 8.97], [6.09, 5.97, 3.09], [6.88, 1.28, 2.71], [5.76, 9.66, 3.01], [6.43, 2.99, 3.18], [7.4, 7.6, 5.33], [4.86, 6.94, 4.02], [6.58, 7.97, 9.94], [5.66, 8.67, 8.55], [5.23, 10.75, 10.61], [8.27, 9.0, 10.14], [8.2, 8.21, 2.27], [7.47, 8.71, 8.56], [6.25, 6.18, 4.84], [5.7, 4.28, 2.46], [0.09, 9.41, 10.16], [6.94, 2.18, 4.43], [10.95, 10.32, 0.91], [4.22, 4.03, 6.81]], "Si": [[9.96, 5.22, 2.91], [8.34, 11.48, 2.62], [0.49, 2.9, 8.26], [0.57, 2.85, 0.63], [8.28, 7.4, 7.19], [11.34, 9.8, 8.21], [2.91, 2.84, 3.54], [2.25, 1.49, 11.3], [6.21, 1.64, 8.12], [3.0, 6.26, 4.48], [10.52, 8.0, 6.89], [6.25, 1.24, 0.82], [2.92, 9.13, 4.45], [7.58, 5.27, 8.06], [10.05, 2.04, 9.03], [3.97, 11.37, 0.42], [0.64, 2.32, 2.93], [4.78, 7.46, 7.15], [10.14, 11.03, 4.13], [4.28, 2.96, 8.47], [1.68, 10.06, 6.94], [9.64, 11.45, 8.26], [8.04, 6.47, 3.63], [3.2, 8.21, 10.76], [2.62, 5.87, 10.35], [10.17, 8.17, 10.7], [2.02, 11.22, 4.91], [0.49, 11.64, 3.13], [1.06, 5.23, 0.4], [9.99, 8.51, 1.32], [4.6, 4.49, 10.28], [6.65, 5.85, 10.17], [0.5, 6.34, 7.07], [10.77, 5.87, 10.86], [3.51, 7.68, 1.36], [0.65, 5.15, 9.14], [2.46, 7.68, 6.51], [11.26, 7.36, 2.9], [4.17, 5.24, 1.05], [1.83, 6.29, 2.41], [1.7, 8.81, 2.46], [0.49, 4.12, 6.16], [5.82, 1.11, 5.75], [5.04, 11.53, 2.61], [10.04, 2.28, 11.47], [6.87, 10.71, 6.06], [9.49, 11.61, 0.52], [2.43, 1.54, 8.94], [8.71, 2.38, 5.43], [3.87, 0.88, 4.43], [9.04, 0.11, 6.02], [2.91, 10.78, 8.77], [9.29, 4.56, 0.57], [6.63, 9.38, 11.52], [2.75, 4.16, 5.48], [10.27, 8.72, 4.61], [10.68, 3.44, 4.38], [5.74, 5.26, 6.58], [8.25, 3.01, 7.74], [4.32, 2.62, 0.36]]}}, "density": {"method": "It's an input.", "g_per_cm3": 2.21}, "pressure": {"method": "The static pressure at that density, in r²SCAN+rVV10 by our DFT code.", "known_error": "It was within 1.5 GPa of VASP's in 19 films. It depends on the quench, and isn't a prediction of a deposited film's stress.", "gpa": -4.3}, "thermal_conductivity": {"method": "Calculated by the harmonic theory of Allen and Feldman, in r²SCAN+rVV10 without spin, by our plane-wave PAW DFT code. That relaxed the cell's atoms again at its volume, to 0.003 eV/Å, and found its force constants by perturbation theory, at 500 eV and the k-point (¼, ¼, ¼). They were interpolated to 4×4×4 wavevectors. The long-ranged forces of the Born charges are left out in this cell, where the filled and empty levels at that k-point, which may be a defect's, lie within 0.5 eV, and the levels there are smeared by 0.05 eV. A mode's diffusivity sums its couplings to the others by the heat flux, and we gave that sum's delta function a Gaussian's standard deviation of 1.3 meV, which is four spacings of the lower half of the modes. The modes have Bose–Einstein statistics, and the structure is frozen at every temperature. Anharmonicity, the long free paths of sound waves, any electrons' heat and a film's interfaces are left out.", "known_error": "It failed its check, and can read far too low. For 17 films of silicon nitride, silicon and carbon at room temperature, it gave a median 0.7 of the measured value, and 0.4 to 1.0 for eight in ten. It told them apart no better than one constant does. Hydrogenated silicon came out at a third of the measured value, and a bulk diamond-like carbon at under a tenth. Three carbon films read 0.8 to 1.5 at room temperature, and 0.4 to 0.9 at 100 K.", "cautions": ["Some of these results are doubtful; see the notes after them."], "at_300_k_w_per_m_k": 0.772, "along_x_y_and_z_at_300_k_w_per_m_k": [0.798, 0.737, 0.78], "by_temperature_w_per_m_k": {"100 K": 0.425, "150 K": 0.584, "200 K": 0.679, "250 K": 0.735, "300 K": 0.772, "400 K": 0.812, "500 K": 0.833, "600 K": 0.845}, "notes_on_the_results": {"cautions": ["In this cell, halving or doubling the Gaussian changes the value at 300 K by 12%.", "In this cell, halving or doubling the Gaussian changes the value at 100 K by 21%."]}}, "run_times": ["r²SCAN+rVV10 relaxation, perturbation theory and Allen–Feldman sums in our DFT code (100 atoms): 494 s on 16 vCPUs (AMD EPYC)."]}